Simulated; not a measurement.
{"formula": "MnNb2O6", "space_group": "Pbcn", "property": "relaxed structure and ground state", "method": {"name": "r²SCAN0", "program": "dft", "in_general": "The crystal is relaxed with density functional theory in a plane-wave PAW code, using r²SCAN0, a hybrid of r²SCAN with a quarter of exact exchange, with spin. DFT starts from a learned potential's guess (PET-MAD or PET-OMat) where that lies near the starting structure, and from the starting structure too where the guess goes far. A few collinear magnetic orders are tried wherever a moment survives, and the relaxation keeps the starting symmetry unless such an order lowers it. All this is at 0 K, for perfectly ordered crystals, without zero-point energy, spin–orbit coupling, a Hubbard U or long-range dispersion forces. Here r²SCAN relaxes each crystal first and searches its magnetic orders. r²SCAN0 then relaxes it again on a coarser k-mesh, and its energy is corrected to the usual mesh by the change that r²SCAN shows between the two. In HSE06, where we tested it, that leaves an error of about 2 meV per atom in an insulator, and up to 20 in a metal. Where both functionals give a crystal no moments and a gap of over 0.15 eV, and r²SCAN shows that the coarser mesh displaces its structure, that is corrected in the same way."}, "values": {"volume_Å3_per_atom": 11.62, "density_g_per_cm3": 5.35, "formation_energy_eV_per_atom": -2.847, "band_gap_eV": 4.97, "least_direct_gap_eV": 5.01, "magnetic_order": "antiferromagnetic", "net_spin_moment_μB_per_formula_unit": 0.0, "largest_atomic_spin_moment_μB": 4.28}, "structure": {"cell": {"a": 14.411, "b": 5.747, "c": 5.052}, "sites": [["Mn", "4c", 0, 0.1786, 0.25], ["Nb", "8d", 0.1623, 0.318, 0.7595], ["O", "8d", 0.0824, 0.1175, 0.903], ["O", "8d", 0.0995, 0.4015, 0.4415], ["O", "8d", 0.2443, 0.3722, 0.0874]], "relaxed_in": "r²SCAN0", "starting_structure": "a measured one from the Crystallography Open Database", "before_relaxation": {"space_group": "Pbcn", "cell": {"a": 14.424, "b": 5.761, "c": 5.084}, "sites": [["Mn", "4c", 0, 0.1903, 0.25], ["Nb", "8d", 0.1616, 0.3206, 0.7478], ["O", "8d", 0.0846, 0.1178, 0.9014], ["O", "8d", 0.0973, 0.3976, 0.4363], ["O", "8d", 0.2445, 0.3752, 0.0819]]}}, "measured": ["Measured at an unlisted temperature: a = 14.424 Å, b = 5.761 Å and c = 5.084 Å (Weitzel, Zeitschrift für Kristallographie 144, 238, 1976; COD 8103682). The relaxed volume is 1.0% smaller. In the measured cell, the relaxed fractional coordinates put every atom within 0.07 Å of its measured place."], "notes_on_the_results": {"notes": ["Relaxed MnNb₂O₆: space group Pbcn, 36 atoms in the primitive cell, 11.62 Å³ per atom, 5.35 g/cm³", "Neighbours: Mn has 6 O (4 at 2.15 and 2 at 2.21 Å) [MnO₆ octahedron, angles 80 to 107°]. Nb has 6 O at 1.78 to 2.31 Å [NbO₆ octahedron, uneven bonds, angles 74 to 105°]. O1 has 1 Nb at 1.78 Å and 2 Mn at 2.15 and 2.21 Å. O2 has 2 Nb at 1.91 and 2.06 Å and 1 Mn at 2.15 Å. O3 has 3 Nb (1 at 1.94, 1 at 2.06 and 1 at 2.31 Å, the nearest two 132° apart). The shortest Mn–Mn distance is 3.25 Å, Nb–Nb 3.28 Å and Mn–Nb 3.50 Å.", "Formation energy: −2.847 eV per atom, from antiferromagnetic δ-Mn (space group Im-3m, not its usual form), bcc Nb (space group Im-3m) and O₂ molecules.", "Magnetism: antiferromagnetic, with no net moment. Spins are opposed in all of the Mn–Mn pairs at 3.25 Å and in all at 4.47 Å. The spins form alternating (101) layers, 2.4 Å apart. The moments within atomic spheres, whose radii are about 0.4 of each atom's shortest bond and so grow with it, are Mn ±4.28 μB. r²SCAN searched the magnetic orders from 11 collinear starts, and its best with opposed spins was then relaxed in r²SCAN0, as were parallel spins. In r²SCAN0 it lies 0.3 meV per Mn below them, which is too little to rank them. In r²SCAN itself, the best order with opposed spins lies 3.1 meV per Mn below parallel spins.", "r²SCAN had relaxed the crystal to 11.69 Å³ per atom.", "Band gap (r²SCAN0): 4.97 eV, indirect, from the zone-boundary point k = (0.5, 0, 0.5) to the zone-boundary point k = (0.5, 0, 0). The least direct gap is 5.01 eV, at a point near k = (0, 0, 0.35). On this structure r²SCAN's gap is 2.41 eV, and its least direct gap is 2.44 eV. Here k is in the reciprocal axes of the conventional cell."]}, "run_times": {"this_calculation": ["The learned potential PET-OMat, first guess at the structure, which DFT may not use (36 atoms): 9 s on 4 vCPUs (AMD EPYC).", "r²SCAN single point, 8 runs (36 atoms, spin-polarised): from 18 s (16 k-points, light settings) to 45 s (18 k-points, light settings) on 4 vCPUs, summing to 4.5 min.", "r²SCAN single point, 13 runs (spin-polarised): from 6 s (36 atoms, 18 k-points, light settings) to 3.3 min (36 atoms, 100 k-points) on 16 vCPUs, summing to 8.8 min.", "r²SCAN relaxation (36 atoms, 24 k-points, spin-polarised, 7 steps): 69 s on 16 vCPUs (Intel Xeon).", "r²SCAN0 single point, 2 runs (36 atoms, 18 k-points, spin-polarised): 80 s to 1.9 min each on 16 vCPUs (AMD EPYC).", "PBEsol+U single point, 2 runs (36 atoms, 9 k-points, spin-polarised): 31 to 44 s each on 4 vCPUs (Intel Xeon).", "r²SCAN0 single point, 2 runs (36 atoms, 18 k-points, spin-polarised): 5.5 to 9.3 min each on 16 vCPUs (AMD EPYC).", "r²SCAN0 relaxation, 2 runs (36 atoms, 18 k-points, spin-polarised, 6 steps): 3.6 to 11 min each on 16 vCPUs.", "r²SCAN single point with band energies, 2 runs (36 atoms, 100 k-points, spin-polarised): 57 s (bands at 16 k-points) and 81 s (bands at 48 k-points) on 16 vCPUs (Intel Xeon).", "r²SCAN0 single point with band energies (36 atoms, 18 k-points, bands at 6 k-points, spin-polarised): 2.6 min on 16 vCPUs (AMD EPYC).", "Together these used 13 vCPU-hours."]}}